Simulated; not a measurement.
{"formula": "SrCo2Zn3", "space_group": "P6/mmm", "property": "relaxed structure and formation energy", "method": {"name": "r²SCAN", "program": "dft", "known_error": "On magnetic metals in our tests, it missed measured formation enthalpies by 0.08 eV per atom and volumes by 2% on average. Its competing phases and elements may have used any of our builds. Put on one zero, their energies agreed within 0.13 meV per atom in nine of ten, but about one magnetic run in fifty ended in another state."}, "notes": ["A learned potential took the relaxation's first steps, and DFT finished it. No distortion of lower symmetry was looked for, except any that an order of spins or orbitals brings, so the crystal may be unstable against one.", "The hull is built from a list of measured and predicted phases of these elements, in the same method. Most of those were relaxed by a learned potential and then loosely by DFT, which in a few left the potential's cell as it was.", "In our tests the cohesive energies of 22 transition metals missed by 0.4 eV per atom on average, and a compound carries its elements' errors in proportion.", "The states at the Fermi level are averaged over about 0.1 eV.", "Our list of phases has no other structure of this formula, so none was compared.", "r²SCAN puts the magnetic metals Cr, Fe and Co too low in energy beside many of their compounds, so one that has been made can seem unstable, most of all where that element is among its competing phases. In our tests, the formation energies of CoSb, Co₂P, Zr₂Co, HfCo₂, FeGe, FeSi and Cr₃Si lay about 0.1 to 0.2 eV per atom above measured ones, but those of Pt's alloys with Cr or Fe (CrPt₃, FePt, FePt₃ and Fe₃Pt) lay about as far below.", "r²SCAN can give a metal moments that are too large, or that the real one lacks, and can choose the wrong order."], "caution": "Some of these results are doubtful; see the notes after them.", "values": {"formation_energy_eV_per_atom": -0.002, "energy_above_hull_meV_per_atom": 166, "cohesive_energy_eV_per_atom": 2.61, "band_gap_eV": 0.0, "states_at_fermi_level_per_eV_per_atom": 0.33, "unenhanced_sommerfeld_coefficient_mJ_per_K2_per_mol_of_atoms": 0.78, "density_g_per_cm3": 6.49, "volume_Å3_per_atom": 17.13, "magnetic_order": "antiferromagnetic", "kind_of_order_is_decided_in_this_method": false, "net_moment_μB_per_formula_unit": 0.0, "dimensions_of_bonding": 3, "is_polar": false, "nearest_neighbours_Å": {"Co–Zn": 2.51, "Sr–Co": 3.2}, "neighbours": {"Sr": "6 Co at 3.20 Å, 12 Zn at 3.38 Å and 2 Sr at 3.86 Å", "Co": "6 Zn at 2.51 Å, 3 Sr at 3.20 Å and 3 Co at 3.20 Å", "Zn": "4 Co at 2.51 Å, 4 Zn at 2.77 Å and 4 Sr at 3.38 Å"}, "lowest_mixture_of_other_formulas": [{"formula": "SrZn5", "space_group": "Pnma", "share_of_atoms": 0.333, "formation_energy_eV_per_atom": -0.26, "structure_is_from": "the Materials Project"}, {"formula": "SrZn2", "space_group": "Imma", "share_of_atoms": 0.333, "formation_energy_eV_per_atom": -0.246, "structure_is_from": "the Materials Project"}, {"formula": "Co", "share_of_atoms": 0.333}], "energy_above_that_mixture_meV_per_atom": 166}, "structure": {"cell": {"a": 5.542, "c": 3.865}, "sites": [["Sr", "1a", 0, 0, 0], ["Co", "2c", "1/3", "2/3", 0], ["Zn", "3g", 0.5, 0, 0.5]], "relaxed_in": "r²SCAN", "before_relaxation": {"source": "a calculated one from the Alexandria database", "space_group": "P6/mmm", "cell": {"a": 5.462, "c": 3.91}, "sites": [["Sr", "1a", 0, 0, 0], ["Co", "2c", "1/3", "2/3", 0], ["Zn", "3g", 0.5, 0, 0.5]]}}, "notes_on_the_results": {"notes": ["The formation energy is relative to fcc Sr (ferromagnetic in r²SCAN, unlike the real metal; the moments lower that metal by about 8 meV per Sr atom), ferromagnetic fcc Co (lower in r²SCAN than its usual form) and hcp Zn.", "The magnetic order is undecided, since the lowest states are too close to rank with confidence.", "In its magnetic order, a distortion strains the crystal by up to 0.9% and shifts atoms by up to 0.03 Å, which is averaged out in the structure that is given."]}, "run_times": {"relaxation_and_ground_state": ["The learned potential PET-OMat, first guess at the structure, which DFT may not use (6 atoms): 11 s on 4 vCPUs (AMD EPYC).", "r²SCAN single point, 9 runs (spin-polarised): from 16 s (6 atoms, 96 k-points) to 60 s (6 atoms, 1,053 k-points) on 4 vCPUs (Intel Xeon), summing to 4.4 min.", "r²SCAN relaxation, 2 runs (6 atoms, spin-polarised, 5 steps): 28 s (490 k-points) and 50 s (1,053 k-points) on 16 vCPUs (Intel Xeon).", "r²SCAN single point (6 atoms, 441 k-points, light settings): 6 s on 4 vCPUs (Intel Xeon).", "r²SCAN single point, 9 runs (12 atoms, spin-polarised): from 11 s (216 k-points, light settings) to 48 s (432 k-points) on 16 vCPUs (Intel Xeon), summing to 3.0 min.", "r²SCAN relaxation, 4 runs (12 atoms, spin-polarised): from 19 s (192 k-points, 6 steps) to 76 s (192 k-points, 8 steps) on 16 vCPUs (Intel Xeon), summing to 2.4 min.", "r²SCAN single point with band energies (12 atoms, 432 k-points, bands at 197 k-points, spin-polarised): 39 s on 16 vCPUs (Intel Xeon).", "Together these used 2.3 vCPU-hours."]}}